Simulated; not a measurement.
{"series": "Binding of L, with a charge of −1, to give Zn(II) with 3 × L, at a net charge of −1", "what_changes": "the ligand L", "about": "These values are gathered from the members' own records, and the series may have further members that aren't given here. A pair of members is compared in the methods that have both. The methods disagree on it if two put it in opposite orders, each by more than any stated margin, and it's otherwise too close to tell if one is within that margin. Signs are counted likewise. A percentage is null where the mean size is within the margin. Agreement between methods doesn't show that they're right.", "quantities": [{"quantity": "log₁₀ K of binding, with 12 outer waters", "methods_and_checks": ["Single points in def2-TZVPD and SMD water, with any CCSD(T) in a local approximation (DLPNO) and near its basis limit, on B3LYP-D4's structures and vibrations of the lowest forms that a learned potential proposed, at 25 °C. Any CCSD(T) has ωB97M-V's outer waters. All methods share their arrangements, which scatter by about 6 kJ/mol a solute, so small differences between members may be chance. Against 553 binding constants that were measured, or follow from measured constants, ωB97M-V's values with 12 outer waters were 2.5 powers of ten off on average (50% of their mean size), with a mean error of +1.8. The other methods' average misses were: PBE0-D3(BJ) 3.3, r²SCAN-D4 2.9, CCSD(T) 2.5 (on 131). Between like-charged cases that differ only in the ion or the ligand, the 2741 changes were off by 67% of their measured mean size, and 92% of the 1754 of a power of ten or more had the right sign. Within one oxidation state, the 2708 changes were off by 67% of their measured mean size, and 92% of the 1736 of a power of ten or more had the right sign. The check of ωB97M-V, whose marks were 2 powers of ten, 50% and 85%, was missed."], "members": [{"member": "acetate, as C₂H₃O₂⁻", "note": "[Zn(C₂H₃O₂)₂(H₂O)₄] + C₂H₃O₂⁻ ⇌ [Zn(C₂H₃O₂)₃(H₂O)₃]⁻ + H₂O.", "ωB97M-V": 0.2, "PBE0-D3(BJ)": 0.2, "r²SCAN-D4": -0.5}, {"member": "chloride, as Cl⁻", "note": "[ZnCl₂(H₂O)₂] + Cl⁻ ⇌ [ZnCl₃(H₂O)]⁻ + H₂O.", "ωB97M-V": -1.7, "PBE0-D3(BJ)": -2.0, "r²SCAN-D4": -2.5, "CCSD(T)": -1.1}, {"member": "fluoride, as F⁻", "note": "[ZnF₂(H₂O)₄] + F⁻ ⇌ [ZnF₃(H₂O)₂]⁻ + 2 H₂O.", "ωB97M-V": -1.3, "PBE0-D3(BJ)": 0.0, "r²SCAN-D4": -1.4, "CCSD(T)": 1.0}, {"member": "glycinate, as C₂H₄NO₂⁻", "note": "[Zn(C₂H₄NO₂)₂(H₂O)₂] + C₂H₄NO₂⁻ ⇌ [Zn(C₂H₄NO₂)₃]⁻ + 2 H₂O.", "ωB97M-V": 4.4, "PBE0-D3(BJ)": 4.8, "r²SCAN-D4": 3.1}, {"member": "nitrate, as NO₃⁻", "note": "[Zn(NO₃)₂(H₂O)₄] + NO₃⁻ ⇌ [Zn(NO₃)₃(H₂O)₃]⁻ + H₂O.", "ωB97M-V": -1.3, "PBE0-D3(BJ)": -0.6, "r²SCAN-D4": -0.8}, {"member": "peroxide, as HO₂⁻", "note": "[Zn(HO₂)₂(H₂O)₃] + HO₂⁻ ⇌ [Zn(HO₂)₃(H₂O)₂]⁻ + H₂O.", "ωB97M-V": -1.0, "PBE0-D3(BJ)": -0.9, "r²SCAN-D4": -1.7, "CCSD(T)": -0.6}, {"member": "phosphate, as H₂PO₄⁻", "note": "[Zn(H₂PO₄)₂(H₂O)₃] + H₂PO₄⁻ ⇌ [Zn(H₂PO₄)₃(H₂O)₃]⁻.", "ωB97M-V": -1.0, "PBE0-D3(BJ)": -2.5, "r²SCAN-D4": -3.3}], "agreement": {"margin": 0.5, "all methods": {"on_each_member's_sign": {"agree": 5, "disagree": 1, "too_close_to_tell": 1}, "on_each_pair's_order": {"agree": 9, "disagree": 2, "too_close_to_tell": 10}}, "PBE0-D3(BJ) against ωB97M-V": {"on_each_member's_sign": {"agree": 5, "disagree": 0, "too_close_to_tell": 2}, "on_each_pair's_order": {"agree": 11, "disagree": 0, "too_close_to_tell": 10}, "mean_difference": 0.1, "mean_absolute_difference_as_percent_of_the_mean_size": 39.4, "mean_absolute_difference_in_changes_between_members_as_percent_of_their_mean_size": 50.0}, "r²SCAN-D4 against ωB97M-V": {"on_each_member's_sign": {"agree": 6, "disagree": 0, "too_close_to_tell": 1}, "on_each_pair's_order": {"agree": 11, "disagree": 1, "too_close_to_tell": 9}, "mean_difference": -0.771, "mean_absolute_difference_as_percent_of_the_mean_size": 58.7, "mean_absolute_difference_in_changes_between_members_as_percent_of_their_mean_size": 50.5}, "CCSD(T) against ωB97M-V": {"on_each_member's_sign": {"agree": 2, "disagree": 1}, "on_each_pair's_order": {"agree": 0, "disagree": 0, "too_close_to_tell": 3}, "mean_difference": 1.1, "mean_absolute_difference_as_percent_of_the_mean_size": 82.5, "mean_absolute_difference_in_changes_between_members_as_percent_of_their_mean_size": null}}}, {"quantity": "log₁₀ K of binding, with no outer waters", "methods_and_checks": ["Single points in def2-TZVPD and SMD water, with any CCSD(T) in a local approximation (DLPNO) and near its basis limit, on B3LYP-D4's structures and vibrations of the lowest forms that a learned potential proposed, at 25 °C. Each species' form was chosen by ωB97M-V, allowing for outer waters, and so needn't be its lowest without them, or in another method. Against 553 binding constants that were measured, or follow from measured constants, ωB97M-V's values with no outer waters were 9.3 powers of ten off on average (185% of their mean size), with a mean error of +9.3. The other methods' average misses were: PBE0-D3(BJ) 10.0, r²SCAN-D4 10.1, LC-ωPBE-D3(BJ) 10.4, CCSD(T) 9.1 (on 188). Between like-charged cases that differ only in the ion or the ligand, the 2741 changes were off by 121% of their measured mean size, and 93% of the 1754 of a power of ten or more had the right sign. Within one oxidation state, the 2708 changes were off by 120% of their measured mean size, and 93% of the 1736 of a power of ten or more had the right sign. The check of ωB97M-V, whose marks were 2 powers of ten, 50% and 85%, was missed."], "members": [{"member": "acetate, as C₂H₃O₂⁻", "note": "[Zn(C₂H₃O₂)₂(H₂O)₄] + C₂H₃O₂⁻ ⇌ [Zn(C₂H₃O₂)₃(H₂O)₃]⁻ + H₂O.", "ωB97M-V": 3.8, "PBE0-D3(BJ)": 3.3, "r²SCAN-D4": 4.2, "LC-ωPBE-D3(BJ)": 3.1}, {"member": "chloride, as Cl⁻", "note": "[ZnCl₂(H₂O)₂] + Cl⁻ ⇌ [ZnCl₃(H₂O)]⁻ + H₂O.", "ωB97M-V": 8.4, "PBE0-D3(BJ)": 8.9, "r²SCAN-D4": 8.8, "LC-ωPBE-D3(BJ)": 8.9, "CCSD(T)": 9.0}, {"member": "fluoride, as F⁻", "note": "[ZnF₂(H₂O)₄] + F⁻ ⇌ [ZnF₃(H₂O)₂]⁻ + 2 H₂O.", "ωB97M-V": 11.7, "PBE0-D3(BJ)": 12.3, "r²SCAN-D4": 12.0, "LC-ωPBE-D3(BJ)": 12.2, "CCSD(T)": 14.0}, {"member": "glycinate, as C₂H₄NO₂⁻", "note": "[Zn(C₂H₄NO₂)₂(H₂O)₂] + C₂H₄NO₂⁻ ⇌ [Zn(C₂H₄NO₂)₃]⁻ + 2 H₂O.", "ωB97M-V": 8.5, "PBE0-D3(BJ)": 8.8, "r²SCAN-D4": 8.3, "LC-ωPBE-D3(BJ)": 9.7}, {"member": "nitrate, as NO₃⁻", "note": "[Zn(NO₃)₂(H₂O)₄] + NO₃⁻ ⇌ [Zn(NO₃)₃(H₂O)₃]⁻ + H₂O.", "ωB97M-V": -0.3, "PBE0-D3(BJ)": -0.5, "r²SCAN-D4": 0.2, "LC-ωPBE-D3(BJ)": -0.8}, {"member": "peroxide, as HO₂⁻", "note": "[Zn(HO₂)₂(H₂O)₃] + HO₂⁻ ⇌ [Zn(HO₂)₃(H₂O)₂]⁻ + H₂O.", "ωB97M-V": 7.6, "PBE0-D3(BJ)": 7.7, "r²SCAN-D4": 8.6, "LC-ωPBE-D3(BJ)": 7.4, "CCSD(T)": 7.9}, {"member": "phosphate, as H₂PO₄⁻", "note": "[Zn(H₂PO₄)₂(H₂O)₃] + H₂PO₄⁻ ⇌ [Zn(H₂PO₄)₃(H₂O)₃]⁻.", "ωB97M-V": 3.6, "PBE0-D3(BJ)": 3.4, "r²SCAN-D4": 4.6, "LC-ωPBE-D3(BJ)": 3.0}], "agreement": {"margin": 0.5, "all methods": {"on_each_member's_sign": {"agree": 6, "disagree": 0, "too_close_to_tell": 1}, "on_each_pair's_order": {"agree": 17, "disagree": 0, "too_close_to_tell": 4}}, "PBE0-D3(BJ) against ωB97M-V": {"on_each_member's_sign": {"agree": 6, "disagree": 0, "too_close_to_tell": 1}, "on_each_pair's_order": {"agree": 19, "disagree": 0, "too_close_to_tell": 2}, "mean_difference": 0.0857, "mean_absolute_difference_as_percent_of_the_mean_size": 5.5, "mean_absolute_difference_in_changes_between_members_as_percent_of_their_mean_size": 10.3}, "r²SCAN-D4 against ωB97M-V": {"on_each_member's_sign": {"agree": 6, "disagree": 0, "too_close_to_tell": 1}, "on_each_pair's_order": {"agree": 17, "disagree": 0, "too_close_to_tell": 4}, "mean_difference": 0.486, "mean_absolute_difference_as_percent_of_the_mean_size": 8.7, "mean_absolute_difference_in_changes_between_members_as_percent_of_their_mean_size": 10.1}, "LC-ωPBE-D3(BJ) against ωB97M-V": {"on_each_member's_sign": {"agree": 6, "disagree": 0, "too_close_to_tell": 1}, "on_each_pair's_order": {"agree": 19, "disagree": 0, "too_close_to_tell": 2}, "mean_difference": 0.0286, "mean_absolute_difference_as_percent_of_the_mean_size": 9.6, "mean_absolute_difference_in_changes_between_members_as_percent_of_their_mean_size": 17.7}, "CCSD(T) against ωB97M-V": {"on_each_member's_sign": {"agree": 3, "disagree": 0}, "on_each_pair's_order": {"agree": 3, "disagree": 0}, "mean_difference": 1.07, "mean_absolute_difference_as_percent_of_the_mean_size": 11.6, "mean_absolute_difference_in_changes_between_members_as_percent_of_their_mean_size": 48.8}}}, {"quantity": "the product's shortest bond from the centre to that ligand, in Å", "methods_and_checks": ["B3LYP-D4 in C-PCM water, with no outer waters. Each species' form was chosen by ωB97M-V, allowing for outer waters, and so needn't be its lowest without them, or in another method."], "members": [{"member": "acetate, as C₂H₃O₂⁻", "note": "In [Zn(C₂H₃O₂)₃(H₂O)₃]⁻.", "B3LYP-D4": 2.075}, {"member": "chloride, as Cl⁻", "note": "In [ZnCl₃(H₂O)]⁻.", "B3LYP-D4": 2.28}, {"member": "fluoride, as F⁻", "note": "In [ZnF₃(H₂O)₂]⁻.", "B3LYP-D4": 1.927}, {"member": "glycinate, as C₂H₄NO₂⁻", "note": "In [Zn(C₂H₄NO₂)₃]⁻.", "B3LYP-D4": 2.149}, {"member": "nitrate, as NO₃⁻", "note": "In [Zn(NO₃)₃(H₂O)₃]⁻.", "B3LYP-D4": 2.155}, {"member": "peroxide, as HO₂⁻", "note": "In [Zn(HO₂)₃(H₂O)₂]⁻.", "B3LYP-D4": 2.002}, {"member": "phosphate, as H₂PO₄⁻", "note": "In [Zn(H₂PO₄)₃(H₂O)₃]⁻.", "B3LYP-D4": 2.061}]}]}